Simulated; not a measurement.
{"formula": "CePt4B", "space_group": "P6/mmm", "property": "Bader charges", "method": {"name": "r²SCAN, with Bader's analysis of the density", "program": "our DFT code", "known_error": "In our tests on over 100 crystals, our DFT code's and VASP's mean charges of an element differed by 0.01 e in the median, and by about 0.3 e at most, in perchlorates, where our DFT code's match a calculation with all the electrons."}, "notes": ["A Bader charge is not an oxidation state: in a salt it's usually smaller, and in an alloy it also counts how the atoms share the space.", "Our own script averages the atoms' charges, and gives any maximum of the density on a bond between two like atoms of a non-metal or metalloid to those atoms.", "Electrons between the atoms, as in an electride, count as an atom's unless the density has a maximum there.", "The values leave out spin–orbit coupling.", "The remaining notes are on the crystal's structure and ground state.", "r²SCAN leaves the 4f electron of trivalent Ce at the Fermi level, which can make an insulator a metal. A partly filled 4f shell has several states in r²SCAN, and a calculation can end in one that is up to 0.1 eV per atom above the lowest.", "r²SCAN can give a metal moments that are too large, or that the real one lacks, and can choose the wrong order."], "caution": "The crystal's structure or ground state is in some doubt; see the notes after the results.", "values": {"mean_charges_e": {"Ce": 1.72, "Pt": -0.51, "B": 0.31}, "mean_basin_volumes_Å3": {"Ce": 19.1, "Pt": 18.4, "B": 6.3}}, "structure": {"cell": {"a": 5.464, "c": 7.665}, "sites": [["Ce", "1a", 0, 0, 0], ["Ce", "1b", 0, 0, 0.5], ["Pt", "2c", "1/3", "2/3", 0], ["Pt", "6i", 0.5, 0, 0.3], ["B", "2d", "1/3", "2/3", 0.5]], "relaxed_in": "r²SCAN", "starting_structure": "a calculated one from the Materials Project"}, "ground_state": {"method": "r²SCAN", "program": "our DFT code", "energy_above_hull_meV_per_atom": 19, "magnetic_order": "ferromagnetic", "kind_of_order_is_decided_in_this_method": false}, "notes_on_the_results": {"notes": ["The remaining notes are on the crystal's structure and ground state.", "The magnetic order is undecided, since the lowest states are too close to rank with confidence.", "A further run with spin–orbit coupling ended with markedly other moments than the ground state's, which may or may not be the coupling's doing."]}, "run_times": {"this_property": ["Our DFT code, r²SCAN single point with Bader charges (24 atoms, 224 k-points, spin-polarised): 10 min on 32 vCPUs (AMD EPYC)."]}}